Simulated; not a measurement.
{"formula": "Co13Ni16", "space_group": "I-43m", "property": "orbital make-up of the electronic states", "method": {"name": "r²SCAN, with Löwdin's projections of the states", "program": "our DFT code", "known_error": "In our tests on 61 crystals, our DFT code and VASP agreed within 0.05 eV on a centre and 1 point on a share nine times in ten, but another choice of orbitals often changes a share by 10 to 60% of itself, and typically moves a centre by 0.1 eV, or by 0.3 for an early metal's d and 0.7 for a metal's p."}, "notes": ["Our DFT code projects the states on free atoms' orbitals, made orthogonal by Löwdin's method, and our own script averages over energy, so counts and shares are approximate.", "A shell's centre is the mean energy of the middle 80% of its filled states, over all its element's atoms, and its marks are the means around their 10% and 90% points. Its count includes its share of the bonds, so a formally empty shell has one too.", "Energies are from the Fermi level, and states are counted down to −12 eV. A shell may have gaps between its marks, so its centre is a mean and needn't be a level. Weight in a distant band can pull a mark far out, and the centre too.", "Densities of states are of both spins, and are converged to about 5%, except beside narrow peaks and in dips. Those at the Fermi level are averaged over about 0.1 eV, so beside a steep edge they take in its tail.", "The rest of the states lies in shells that aren't named, such as most elements' outer s, or in no orbital, as between the atoms. Most metals' empty p shells aren't projected on, so their neighbours' counts and shares take in part of that weight.", "The remaining notes are on the crystal's structure and ground state.", "r²SCAN puts the magnetic metals Cr, Fe and Co too low in energy beside many of their compounds, so one that has been made can seem unstable, most of all where that element is among its competing phases.", "r²SCAN can give a metal moments that are too large, or that the real one lacks, and can choose the wrong order."], "values": {"filled_shells": {"Co 3d": {"electrons_per_atom": 7.7, "centre_eV": -3.19, "lower_mark_eV": -5.2, "upper_mark_eV": -1.1}, "Ni 3d": {"electrons_per_atom": 8.8, "centre_eV": -2.27, "lower_mark_eV": -4.3, "upper_mark_eV": -0.7}}, "states_at_the_fermi_level_per_eV_per_atom": 0.83, "mean_states_per_eV_per_atom_in_ranges_from_the_fermi_level": {"−1.5 to 0 eV": 1.39, "−0.3 to 0 eV": 0.75, "0 to 0.3 eV": 0.89, "0 to 1.5 eV": 0.94}, "shares_at_the_fermi_level_percent": {"Ni 3d": 58, "Co 3d": 30, "the rest": 11}, "states_at_the_fermi_level_per_eV_per_atom_of_its_element": {"Co 3d": 0.56, "Ni 3d": 0.87}}, "structure": {"cell": {"a": 8.556}, "sites": [["Co", "2a", 0, 0, 0], ["Co", "24g", 0.0917, 0.0917, 0.2808], ["Ni", "8c", 0.3241, 0.3241, 0.3241], ["Ni", "24g", 0.1421, 0.1421, 0.5402]], "relaxed_in": "r²SCAN", "starting_structure": "a calculated one from the Open Quantum Materials Database"}, "ground_state": {"method": "r²SCAN", "program": "our DFT code", "energy_above_hull_meV_per_atom": 83, "magnetic_order": "ferromagnetic"}, "notes_on_the_results": {"notes": ["Within 1.5 eV of the Fermi level the density of states, per eV and atom and averaged over about 0.1 eV, is highest (2.61) at −1.45 eV. Within 1.5 eV of the Fermi level it is lowest (0.39) at the upper end of that range."]}, "run_times": {"this_property": ["Our DFT code, r²SCAN single point with density of states (29 atoms, 6×6×6 k-mesh, 11×11×11 k-mesh for the density of states, spin-polarised): 5.5 min on 16 vCPUs (Intel Xeon)."]}}